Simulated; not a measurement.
{"formula": "Ti4Co5Ga", "space_group": "P4/mmm", "property": "orbital make-up of the electronic states", "method": {"name": "r²SCAN, with Löwdin's projections of the states", "program": "our DFT code", "known_error": "In our tests on 61 crystals, our DFT code and VASP agreed within 0.05 eV on a centre and 1 point on a share nine times in ten, but another choice of orbitals often changes a share by 10 to 60% of itself, and typically moves a centre by 0.1 eV, or by 0.3 for an early metal's d and 0.7 for a metal's p."}, "notes": ["Our DFT code projects the states on free atoms' orbitals, made orthogonal by Löwdin's method, and our own script averages over energy, so counts and shares are approximate.", "A shell's centre is the mean energy of the middle 80% of its filled states, over all its element's atoms, and its marks are the means around their 10% and 90% points. Its count includes its share of the bonds, so a formally empty shell has one too.", "Energies are from the Fermi level, and states are counted down to −12 eV, or −17 for Ti 3d, Ga 4s and Ga 4p. A shell may have gaps between its marks, so its centre is a mean and needn't be a level. Weight in a distant band can pull a mark far out, and the centre too.", "Densities of states are of both spins, and are converged to about 5%, except beside narrow peaks and in dips. Those at the Fermi level are averaged over about 0.1 eV, so beside a steep edge they take in its tail.", "The rest of the states lies in shells that aren't named, such as most elements' outer s, or in no orbital, as between the atoms. Most metals' empty p shells aren't projected on, so their neighbours' counts and shares take in part of that weight.", "The remaining notes are on the crystal's structure and ground state.", "r²SCAN puts the magnetic metals Cr, Fe and Co too low in energy beside many of their compounds, so one that has been made can seem unstable, most of all where that element is among its competing phases.", "r²SCAN can give a metal moments that are too large, or that the real one lacks, and can choose the wrong order."], "structure": {"cell": {"a": 2.974, "c": 14.688}, "sites": [["Ti", "2g", 0, 0, 0.1025], ["Ti", "2g", 0, 0, 0.3076], ["Co", "1c", 0.5, 0.5, 0], ["Co", "2h", 0.5, 0.5, 0.2039], ["Co", "2h", 0.5, 0.5, 0.4027], ["Ga", "1b", 0, 0, 0.5]], "relaxed_in": "r²SCAN", "starting_structure": "a calculated one from the Alexandria database"}, "values": {"filled_shells": {"Ti 3d": {"electrons_per_atom": 2.9, "centre_eV": -2.41, "lower_mark_eV": -4.2, "upper_mark_eV": -0.7}, "Co 3d": {"electrons_per_atom": 7.8, "centre_eV": -2.48, "lower_mark_eV": -3.9, "upper_mark_eV": -1.2}, "Ga 4s": {"electrons_per_atom": 1.2, "centre_eV": -7.4, "lower_mark_eV": -10.2, "upper_mark_eV": -3.2}, "Ga 4p": {"electrons_per_atom": 2.5, "centre_eV": -4.01, "lower_mark_eV": -7.9, "upper_mark_eV": -1.1}}, "states_at_the_fermi_level_per_eV_per_atom": 0.47, "mean_states_per_eV_per_atom_in_ranges_from_the_fermi_level": {"−1.5 to 0 eV": 0.73, "−0.3 to 0 eV": 0.45, "0 to 0.3 eV": 0.53, "0 to 1.5 eV": 1.15}, "shares_at_the_fermi_level_percent": {"Ti 3d": 56, "Co 3d": 24, "Ga 4p": 5, "Ga 4s": 1, "the rest": 15}, "states_at_the_fermi_level_per_eV_per_atom_of_its_element": {"Ti 3d": 0.66, "Co 3d": 0.23, "Ga 4s": 0.029, "Ga 4p": 0.21}}, "ground_state": {"method": "r²SCAN", "program": "our DFT code", "energy_above_hull_meV_per_atom": 57, "magnetic_order": "ferromagnetic"}, "notes_on_the_results": {"notes": ["Within 1.5 eV of the Fermi level the density of states, per eV and atom and averaged over about 0.1 eV, is highest (2.38) at +1.20 eV. Within 1.5 eV of the Fermi level it is lowest (0.39) at −0.35 eV."]}, "run_times": {"this_property": ["Our DFT code, r²SCAN single point with density of states (10 atoms, 432 k-points, 2,420-point k-mesh for the density of states, spin-polarised): 57 s on 16 vCPUs (AMD EPYC)."]}}